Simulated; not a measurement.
{"formula": "EuCd(OH)2Cl2", "space_group": "P3m1", "property": "Bader charges", "method": {"name": "r²SCAN, with Bader's analysis of the density", "program": "our DFT code", "known_error": "In our tests on over 100 crystals, our DFT code's and VASP's mean charges of an element differed by 0.01 e in the median, and by about 0.3 e at most, in perchlorates, where our DFT code's match a calculation with all the electrons."}, "notes": ["Sites are numbered by element in the order of the structure's list, and are given only where an element's atoms differ by 0.05 e or more.", "A Bader charge is not an oxidation state: in a salt it's usually smaller, and in an alloy it also counts how the atoms share the space.", "Our own script averages the atoms' charges, and gives any maximum of the density on a bond between two like atoms of a non-metal or metalloid to those atoms.", "Electrons between the atoms, as in an electride, count as an atom's unless the density has a maximum there.", "The remaining notes are on the crystal's structure and ground state.", "r²SCAN can make the volume of a compound of divalent Eu 5% too small.", "r²SCAN can choose the wrong magnetic order in a metal."], "caution": "The crystal's structure or ground state is in some doubt; see the notes after the results.", "values": {"mean_charges_e": {"Eu": 1.65, "Cd": 1.27, "O": -1.28, "H": 0.58, "Cl": -0.76}, "charges_of_unlike_sites_e": {"O1": -1.35, "O2": -1.21, "Cl1": -0.72, "Cl2": -0.8}, "mean_basin_volumes_Å3": {"Eu": 18.6, "Cd": 17.2, "O": 16.1, "H": 2.5, "Cl": 29.5}}, "structure": {"cell": {"a": 3.919, "c": 9.91}, "sites": [["Eu", "1a", 0, 0, 0], ["Cd", "1b", "1/3", "2/3", 0.4906], ["O", "1c", "2/3", "1/3", 0.0768], ["O", "1c", "2/3", "1/3", 0.5502], ["H", "1c", "2/3", "1/3", 0.1745], ["H", "1c", "2/3", "1/3", 0.648], ["Cl", "1a", 0, 0, 0.3153], ["Cl", "1b", "1/3", "2/3", 0.8097]], "relaxed_in": "r²SCAN", "starting_structure": "a calculated one from the Open Quantum Materials Database"}, "ground_state": {"method": "r²SCAN", "program": "our DFT code", "energy_above_hull_meV_per_atom": 24, "magnetic_order": "ferromagnetic", "kind_of_order_is_decided_in_this_method": false}, "notes_on_the_results": {"notes": ["The remaining notes are on the crystal's structure and ground state.", "Going by its formulas, the lowest mixture of competing phases holds more trivalent Eu than the crystal does. r²SCAN binds that ion too weakly, and so puts the crystal too low against that mixture.", "The magnetic order is undecided, since the lowest states are too close to rank with confidence.", "r²SCAN puts europium's filled 4f states too high, which often closes a gap, and then makes its magnetic order unreliable. In that functional the crystal's electrons nearly fill whole bands, so the real one may well be a semiconductor."]}, "run_times": {"this_property": ["Our DFT code, r²SCAN single point with Bader charges (8 atoms, 676 k-points, spin-polarised): 95 s on 16 vCPUs (Intel Xeon)."]}}